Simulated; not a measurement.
{"formula": "Ba3Bi4", "space_group": "Cmcm", "property": "Bader charges", "method": {"name": "r²SCAN+rVV10, with Bader's analysis of the density", "program": "our DFT code", "known_error": "In our tests on over 100 crystals, our DFT code's and VASP's mean charges of an element differed by 0.01 e in the median, and by about 0.3 e at most, in perchlorates, where our DFT code's match a calculation with all the electrons."}, "notes": ["Sites are numbered by element in the order of the structure's list, and are given only where an element's atoms differ by 0.05 e or more.", "A Bader charge is not an oxidation state: in a salt it's usually smaller, and in an alloy it also counts how the atoms share the space.", "Our own script averages the atoms' charges, and gives any maximum of the density on a bond between two like atoms of a non-metal or metalloid to those atoms.", "Electrons between the atoms, as in an electride, count as an atom's unless the density has a maximum there.", "The values leave out spin–orbit coupling."], "structure": {"cell": {"a": 4.95, "b": 12.77, "c": 17.391}, "sites": [["Ba", "4c", 0, 0.049, 0.25], ["Ba", "8f", 0, 0.3241, 0.0965], ["Bi", "4a", 0, 0, 0], ["Bi", "4c", 0, 0.7713, 0.25], ["Bi", "8f", 0, 0.3869, 0.6066]], "relaxed_in": "r²SCAN+rVV10", "starting_structure": "a calculated one from the Alexandria database"}, "values": {"mean_charges_e": {"Ba": 1.24, "Bi": -0.93}, "charges_of_unlike_sites_e": {"Bi1": -0.67, "Bi2": -1.15, "Bi3": -0.95}, "mean_basin_volumes_Å3": {"Ba": 30.9, "Bi": 45.5}}, "ground_state": {"method": "r²SCAN+rVV10", "program": "our DFT code", "energy_above_hull_meV_per_atom": 14, "magnetic_order": "none"}, "notes_on_the_results": {"notes": ["The remaining notes are on the crystal's structure and ground state.", "Spin–orbit coupling takes the ground state's density of states at the Fermi level from 0.22 to 0.28 per eV per atom."]}, "run_times": {"this_property": ["Our DFT code, r²SCAN+rVV10 single point with Bader charges (14 atoms, 160 k-points): 22 s on 16 vCPUs (AMD EPYC)."]}}